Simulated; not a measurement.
{"formula": "Bi4GeTe7", "space_group": "P-3m1", "property": "relaxed structure and ground state", "method": {"name": "RPBE", "program": "dft", "in_general": "The crystal is relaxed with density functional theory in a plane-wave PAW code, using RPBE, a GGA functional, with spin. DFT starts from a learned potential's guess (PET-MAD or PET-OMat) where that lies near the starting structure, and from the starting structure too where the guess goes far. A few collinear magnetic orders are tried wherever a moment survives, and the relaxation keeps the starting symmetry unless such an order lowers it. All this is at 0 K, for perfectly ordered crystals, without zero-point energy, spin–orbit coupling, a Hubbard U or long-range dispersion forces.", "caveats": ["Spin–orbit coupling, which is left out, may narrow or close this gap. In our tests on 266 insulators with bismuth, pooled over methods from PBE and r²SCAN to hybrids and G₀W₀, it took 0.45 eV off the gap in the median, and up to 1.7.", "The real crystal has Ge and Bi partly mixed. This is an ordered model of it."]}, "caution": "Some of these results are doubtful; see the notes after them.", "structure": {"cell": {"a": 4.453, "c": 29.728}, "sites": [["Bi", "2d", "1/3", "2/3", 0.1281], ["Bi", "2d", "1/3", "2/3", 0.4295], ["Ge", "1a", 0, 0, 0], ["Te", "1b", 0, 0, 0.5], ["Te", "2c", 0, 0, 0.1862], ["Te", "2d", "1/3", "2/3", 0.6286], ["Te", "2d", "1/3", "2/3", 0.9434]], "relaxed_in": "RPBE", "starting_structure": "a calculated one from the Materials Project", "before_relaxation": {"space_group": "P-3m1", "cell": {"a": 4.383, "c": 24.914}, "sites": [["Bi", "2d", "1/3", "2/3", 0.1505], ["Bi", "2d", "1/3", "2/3", 0.4173], ["Ge", "1a", 0, 0, 0], ["Te", "1b", 0, 0, 0.5], ["Te", "2c", 0, 0, 0.2199], ["Te", "2d", "1/3", "2/3", 0.652], ["Te", "2d", "1/3", "2/3", 0.9335]]}}, "values": {"volume_Å3_per_atom": 42.54, "density_g_per_cm3": 5.86, "formation_energy_eV_per_atom": -0.217, "band_gap_eV": 0.83, "least_direct_gap_eV": 1.14, "magnetic_order": "none"}, "notes_on_the_results": {"notes": ["Relaxed Bi₄GeTe₇: space group P-3m1, 12 atoms in the primitive cell, 42.54 Å³ per atom, 5.86 g/cm³", "Neighbours: Bi1 and Bi2 have 6 Te at 3.10 to 3.34 Å [BiTe₆ octahedron, angles 84 to 92°]. Ge has 6 Te at 3.07 Å [GeTe₆ octahedron]. Te1 has 6 Bi at 3.32 Å. Te2 and Te3 have 3 Bi at 3.10 Å. Te4 has 3 Ge at 3.07 Å and 3 Bi at 3.34 Å.", "The strongest bonds, judged by their lengths, form layers, and the shortest contact between those is Te–Te at 6.07 Å.", "DFT ends in this structure from a learned potential's guess, which lay near the starting structure.", "Formation energy: −0.217 eV per atom, from rhombohedral Bi (space group R-3m), Ge (space group Fd-3m) and trigonal Te (space group P3_121).", "Magnetism: no moments survive from a start with parallel spins.", "Band gap (RPBE): 0.83 eV, indirect, from a point near k = (0.11, 0.13, 0.48) to A. The least direct gap is 1.14 eV, at a point near k = (0.08, 0, 0.23). Spin–orbit coupling, which is left out, may narrow or close this gap. In our tests on 266 insulators with bismuth, pooled over methods from PBE and r²SCAN to hybrids and G₀W₀, it took 0.45 eV off the gap in the median, and up to 1.7. Here k is in the reciprocal axes of the conventional cell."], "on_the_method": {"caveats": ["Its layers, chains or molecules are all but unbound in this functional, so its volume probably depends on where the relaxation stopped."]}}, "run_times": {"this_calculation": ["RPBE single point (12 atoms, 27 k-points, spin-polarised): 10 s on 4 vCPUs (AMD EPYC).", "RPBE relaxation, 2 runs (12 atoms): 18 s (49 k-points, 2 steps) and 49 s (98 k-points, 11 steps) on 4 vCPUs (AMD EPYC).", "RPBE relaxation (12 atoms, 144 k-points, 4 steps): 8 s on 16 vCPUs (AMD EPYC).", "RPBE single point with band energies, 4 runs (12 atoms, 98 k-points): from 15 s (bands at 15 k-points) to 27 s (bands at 39 k-points) on 4 vCPUs (AMD EPYC), summing to 88 s.", "Together these used 13 vCPU-minutes."]}}